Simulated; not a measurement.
{"formula": "Ba3MnTi2O9", "space_group": "P-3m1", "property": "magnetic ground state among collinear orders", "method": {"name": "r²SCAN+U (U = 1.7 eV on Mn and 1.4 eV on Ti)", "program": "dft", "known_error": "On oxides and halides with a U in our tests, it told rightly whether a magnet has a net moment or is an antiferromagnet in 158 of 184, missed measured ordered moments by 0.3 μB on average, and gave an order to 10 of 11 that really have none. Its competing phases and elements may have used any of our builds. Put on one zero, their energies agreed within 0.13 meV per atom in nine of ten, but about one magnetic run in fifty ended in another state."}, "notes": ["The moments are spins alone, and a site's is that within a sphere whose radius is about 0.4 of its atom's shortest bond.", "In our tests on oxides, the gap in r²SCAN with a U missed measured ones by 0.5 eV on average, and was about as often too wide as too narrow.", "The nearest spins form triangles, whose three spins can't all be opposed. So a non-collinear order, which this search leaves out, may be lower."], "caution": "Some of these results are doubtful; see the notes after them.", "structure": {"cell": {"a": 5.607, "c": 6.868}, "sites": [["Ba", "1a", 0, 0, 0], ["Ba", "2d", "1/3", "2/3", 0.3359], ["Mn", "1b", 0, 0, 0.5], ["Ti", "2d", "1/3", "2/3", 0.8313], ["O", "3e", 0.5, 0, 0], ["O", "6i", 0.1643, 0.8357, 0.6641]], "relaxed_in": "r²SCAN+U (U = 1.7 eV on Mn and 1.4 eV on Ti)", "starting_structure": "a calculated one from the Alexandria database"}, "values": {"magnetic_order": "antiferromagnetic", "kind_of_order_is_decided_in_this_method": true, "net_moment_μB_per_formula_unit": 0.0, "site_moments_μB": {"Mn": [2.65, -2.65]}, "list_of_orders": [{"order": "the ground state's order (spins opposed in 2/3 of the Mn–Mn pairs at 5.61 Å and none at 6.87 Å)", "energy_meV_per_magnetic_atom": -8.2}, {"order": "spins opposed in 2/3 of the Mn–Mn pairs at 5.61 Å and all at 6.87 Å", "energy_meV_per_magnetic_atom": -7.1}, {"order": "spins opposed in none of the Mn–Mn pairs at 5.61 Å and all at 6.87 Å", "energy_meV_per_magnetic_atom": -0.9}, {"order": "parallel spins", "energy_meV_per_magnetic_atom": 0}]}, "ground_state": {"method": "r²SCAN+U", "program": "dft", "energy_above_hull_meV_per_atom": 43}, "notes_on_the_results": {"notes": ["By their coarse meshes of k-points, the list's energies can be several meV off.", "Spins are opposed in 2/3 of the Mn–Mn pairs at 5.61 Å and in none at 6.87 Å. The spins form alternating (100) layers, 4.9 Å apart.", "This is the lowest state found from five collinear starts. The list's distances and energies, per Mn, are from rougher runs with fewer k-points, on the structure relaxed from parallel spins. With the full k-points, and relaxed only where that promised a gain, this state lies 7.3 meV per Mn below parallel spins. Relaxing this order promised next to no gain, so its structure is the one to which the parallel start relaxed. The list leaves out the state without moments, which lies at +2944."]}}